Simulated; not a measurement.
{"material": "amorphous SiO₂/largely crystalline HfO₂ with an oxide layer of 50% B and 50% Pa, at 3.6×10¹⁴ cations/cm²", "family": "thinner and thicker dipole layers between amorphous silica and largely crystalline hafnia", "design": {"dopant": "Pa", "codopant": "B", "share": 50, "cations": 4}, "added_cations_1e14_per_cm2": {"B": 1.81, "Pa": 1.81}, "method": "Learned potentials made this structure. NEP89 quenched the two films, and PET-MAD relaxed them, and then, with every mass set to 25 u, melted the middle of the stack at 5000 K, held it at 3200 K for 4.5 ps, cooled it to 1400 K in 9 ps and then to 100 K, and relaxed it. r²SCAN at 500 eV (PAW, Γ point, dipole correction) then relaxed it for up to 12 steps, towards 0.12 eV/Å. Atoms tagged 0 stayed where the potentials put them, and those tagged 2 moved as one body. The undoped stacks' and crystalline oxides' values were calculated beforehand in the DFT code, with the same PAW files. A threshold shift is the vacuum step of a blank, which is the same stack with a layer of HfO₂, less this stack's. The blank's layer has as many cations as this one. What HSE06 adds to the blank is taken from a blank with eight. No cell was tested for whether bonds still join the silica to the hafnia.", "check_against_measurements": "At this dose the method failed its check. With La, Al and Y, mean shifts from the blank were 0.165 V off, where predicting no shift gives 0.166, though the three came out in the measured order. From the stack with no layer, which wasn't the check's zero, they were 0.05 V off. The measured values were interpolated or scaled from other doses, and the other elements and quantities are unchecked at this one. No measured shift was compared for B. No measured shift was compared for Pa.", "limits": "There is no silicon channel, gate metal or fixed charge, and the layer was put at the interface by hand. The potentials have no explicit long-range electrostatics. PET-MAD's energies favour large dipoles more than r²SCAN's do, so it probably exaggerates differences between layers. The slab's free faces can set its gap. The melt's height is fixed by an assumed volume for each oxide, which the added thickness mostly repeats.", "note": "This is one small glass. Its step scatters from glass to glass by 0.6 to 1.2 V, depending on the layer, so only the mean of many is a prediction. A state's shares are as the DFT code divides it among the atoms, and another division would give other shares.", "zero_of_the_shifts": "The blank only adds HfO₂ to HfO₂, which should shift nothing, yet its vacuum step lies 0.21 ± 0.05 V from that of the stack with no layer, for an unknown cause. So the zero of these shifts is unsure by about that much, and those from the blank were mostly more negative than the measured ones.", "threshold_shift_of_all_cells_V": {"mean": -0.231, "standard_error": 0.065, "cells": 126, "mean_from_the_stack_with_no_layer": -0.014}, "r2SCAN": {"vacuum_step_hafnia_less_silica_eV": -2.0, "slab_gap_eV": 2.735, "highest_filled_state_shares": {"O": 0.9, "Si": 0.01, "Hf": 0.03, "B": 0.0, "Pa": 0.06}, "lowest_empty_state_shares": {"O": 0.1, "Si": 0.0, "Hf": 0.01, "B": 0.0, "Pa": 0.89}, "threshold_shift_V": 0.603, "largest_force_left_eV_per_angstrom": 0.101, "dopants": {"B": {"effective_coordination_number": 2.99, "oxygen_bond_angstrom": 1.372, "share_of_its_oxygens_on_Si": 0.0, "share_of_its_oxygens_on_Hf": 0.8}, "Pa": {"effective_coordination_number": 4.53, "oxygen_bond_angstrom": 2.145, "share_of_its_oxygens_on_Si": 0.3, "share_of_its_oxygens_on_Hf": 0.8}}, "Si_O_Si_bridges": 43, "oxygens_on_one_Si": 10, "O_O_bonds": 0}, "structure_from_the_learned_potentials": {"cell_angstrom": [10.5, 10.5, 28.0], "elements": "O Si Si Si O O O Si O O O Si Si O Si O Si Si Si O Si O O Si O O O Si Si O O O O O Si O O Si O O Si O O O O Si O O Si O O O O Si O Si O O O Si Si O O Si O O O O O O O O O O O O O O O Hf O O O Hf O O O Hf O O Hf O Hf O O O O Hf O O O Hf O O Hf O O Hf Hf Hf O O O Hf O Hf O O O O O Hf Hf Hf Hf O O O Hf Hf O O Hf O O O Hf Hf Hf O Hf O O O B O O B O Pa O O O Pa O O", "tags": "001111000001101110010001101001100011101001111100110101001111100011011110122121111112121212212111211222211221211221212212121221111222122211212221111111111111", "positions_angstrom": [[3.377, 3.662, 6.012], [4.443, 4.417, 6.996], [7.218, 6.668, 9.146], [5.426, 1.67, 11.643], [7.447, 9.878, 14.104], [0.071, 5.985, 11.61], [4.053, 10.207, 8.461], [3.452, 9.07, 7.458], [10.32, 10.194, 5.826], [0.429, 7.787, 7.109], [9.6, 4.135, 7.324], [3.387, 8.28, 12.266], [4.043, 10.106, 10.09], [0.727, 4.237, 5.368], [3.033, 4.035, 14.727], [5.333, 2.941, 10.636], [0.499, 7.512, 11.396], [1.226, 7.245, 8.458], [0.24, 4.218, 8.442], [3.303, 4.613, 13.255], [5.361, 7.169, 6.94], [0.87, 9.965, 8.281], [9.397, 2.346, 5.335], [7.853, 0.248, 12.814], [0.522, 1.487, 10.114], [4.699, 8.564, 6.554], [6.779, 1.544, 12.594], [9.644, 3.925, 5.737], [10.428, 0.563, 8.956], [1.84, 7.801, 12.225], [9.198, 10.229, 9.573], [4.219, 6.012, 6.873], [7.773, 5.666, 7.968], [6.551, 6.678, 5.948], [1.862, 1.611, 11.004], [5.879, 4.84, 12.731], [10.114, 3.994, 9.929], [0.819, 9.331, 6.781], [4.235, 1.826, 12.708], [2.749, 7.837, 8.296], [1.814, 3.294, 6.215], [8.22, 7.826, 9.674], [1.554, 1.347, 12.572], [3.958, 8.645, 10.777], [7.362, 6.981, 12.778], [4.359, 5.444, 12.405], [6.019, 4.172, 6.604], [0.948, 5.666, 8.554], [8.718, 9.074, 10.598], [5.323, 0.38, 10.681], [9.992, 1.498, 7.702], [9.798, 8.547, 11.71], [1.41, 1.772, 5.805], [4.011, 3.746, 10.108], [2.364, 9.515, 6.33], [7.235, 5.285, 6.458], [4.322, 7.027, 12.724], [2.655, 2.951, 10.534], [0.728, 7.838, 9.842], [9.953, 4.5, 11.49], [7.163, 5.606, 11.987], [4.112, 3.984, 8.521], [5.928, 7.349, 8.468], [10.37, 1.303, 6.121], [6.752, 5.829, 10.433], [0.139, 3.545, 12.576], [1.483, 3.366, 7.813], [7.619, 9.81, 11.515], [2.705, 0.323, 10.568], [8.39, 4.564, 11.948], [3.987, 5.188, 10.848], [8.346, 4.826, 5.342], [6.845, 6.768, 17.367], [3.376, 5.397, 20.848], [10.375, 0.146, 20.844], [8.618, 1.671, 18.939], [6.875, 7.925, 20.657], [4.926, 3.965, 18.242], [8.39, 2.822, 14.588], [3.386, 7.975, 18.646], [0.648, 10.275, 17.204], [1.415, 1.299, 18.943], [2.164, 5.076, 15.546], [10.376, 3.923, 22.233], [6.717, 1.757, 16.802], [8.624, 2.63, 22.604], [8.422, 6.669, 15.359], [1.625, 1.26, 21.127], [5.264, 1.512, 18.984], [5.124, 7.882, 22.613], [3.376, 3.922, 22.23], [6.387, 9.22, 16.568], [5.127, 1.259, 21.127], [8.532, 4.135, 18.634], [1.619, 6.775, 19.051], [2.231, 2.646, 14.659], [3.374, 2.671, 20.644], [0.045, 2.101, 13.916], [1.771, 3.849, 18.364], [1.629, 5.07, 22.664], [3.375, 0.144, 20.841], [8.625, 6.515, 21.144], [1.625, 2.629, 22.598], [3.367, 1.185, 17.221], [1.449, 5.598, 17.278], [8.626, 10.326, 22.661], [10.376, 5.399, 20.852], [6.769, 8.38, 18.504], [10.374, 9.179, 22.24], [3.122, 0.824, 14.028], [1.738, 9.374, 18.931], [5.125, 2.628, 22.599], [10.368, 2.675, 20.646], [8.686, 5.733, 17.171], [5.126, 5.069, 22.663], [10.223, 8.256, 18.604], [10.366, 7.926, 20.658], [8.623, 7.883, 22.619], [10.424, 1.902, 16.4], [6.874, 2.673, 20.645], [5.444, 6.427, 15.201], [8.625, 1.263, 21.13], [6.943, 2.896, 18.49], [5.128, 6.511, 21.141], [6.877, 3.922, 22.232], [4.855, 9.363, 18.486], [8.549, 9.267, 18.475], [10.263, 4.456, 16.954], [5.226, 0.395, 17.043], [3.376, 9.178, 22.236], [6.877, 5.398, 20.849], [1.627, 10.325, 22.658], [10.19, 2.892, 18.33], [5.124, 10.325, 22.659], [1.623, 7.883, 22.611], [8.627, 5.071, 22.665], [5.186, 5.65, 17.042], [3.42, 2.647, 18.528], [6.876, 9.177, 22.239], [3.359, 6.672, 17.128], [1.626, 6.512, 21.141], [6.876, 0.145, 20.844], [3.373, 7.923, 20.656], [8.807, 6.765, 19.003], [0.547, 0.715, 16.175], [3.518, 9.482, 13.33], [6.965, 4.339, 16.581], [1.366, 0.05, 18.353], [4.879, 0.938, 15.102], [6.87, 7.86, 14.739], [4.527, 3.83, 15.459], [5.052, 6.785, 19.032], [9.319, 0.877, 13.002], [6.491, 2.92, 14.896], [1.065, 0.439, 14.95], [10.464, 7.032, 17.046]]}, "structure_after_r2SCAN": {"cell_angstrom": [10.5, 10.5, 28.0], "elements": "O Si Si Si O O O Si O O O Si Si O Si O Si Si Si O Si O O Si O O O Si Si O O O O O Si O O Si O O Si O O O O Si O O Si O O O O Si O Si O O O Si Si O O Si O O O O O O O O O O O O O O O Hf O O O Hf O O O Hf O O Hf O Hf O O O O Hf O O O Hf O O Hf O O Hf Hf Hf O O O Hf O Hf O O O O O Hf Hf Hf Hf O O O Hf Hf O O Hf O O O Hf Hf Hf O Hf O O O B O O B O Pa O O O Pa O O", "tags": "001111000001101110010001101001100011101001111100110101001111100011011110122121111112121212212111211222211221211221212212121221111222122211212221111111111111", "positions_angstrom": [[3.377, 3.662, 6.012], [4.443, 4.417, 6.996], [7.216, 6.665, 9.13], [5.428, 1.685, 11.596], [7.363, 9.832, 14.021], [0.152, 5.981, 11.644], [4.053, 10.207, 8.461], [3.452, 9.07, 7.458], [10.32, 10.194, 5.826], [0.429, 7.787, 7.109], [9.6, 4.135, 7.324], [3.384, 8.32, 12.287], [4.052, 10.115, 10.084], [0.727, 4.237, 5.368], [2.983, 4.094, 14.691], [5.344, 2.979, 10.629], [0.513, 7.524, 11.403], [1.226, 7.245, 8.458], [0.24, 4.218, 8.442], [3.326, 4.562, 13.198], [5.361, 7.169, 6.94], [0.87, 9.965, 8.281], [9.397, 2.346, 5.335], [7.82, 0.205, 12.748], [0.529, 1.488, 10.112], [4.699, 8.564, 6.554], [6.788, 1.536, 12.54], [9.644, 3.925, 5.737], [10.428, 0.563, 8.956], [1.823, 7.901, 12.244], [9.205, 10.222, 9.571], [4.219, 6.012, 6.873], [7.773, 5.666, 7.968], [6.551, 6.678, 5.948], [1.873, 1.626, 10.988], [5.878, 4.867, 12.711], [10.123, 4.004, 9.94], [0.819, 9.331, 6.781], [4.252, 1.825, 12.68], [2.749, 7.837, 8.296], [1.814, 3.294, 6.215], [8.25, 7.798, 9.642], [1.572, 1.376, 12.566], [3.984, 8.674, 10.808], [7.328, 7.022, 12.748], [4.352, 5.459, 12.379], [6.019, 4.172, 6.604], [0.948, 5.666, 8.554], [8.721, 9.049, 10.565], [5.339, 0.407, 10.632], [9.992, 1.498, 7.702], [9.773, 8.522, 11.703], [1.41, 1.772, 5.805], [4.011, 3.77, 10.101], [2.364, 9.515, 6.33], [7.235, 5.285, 6.458], [4.263, 7.026, 12.729], [2.661, 2.97, 10.537], [0.736, 7.838, 9.848], [9.974, 4.524, 11.493], [7.155, 5.633, 11.961], [4.112, 3.984, 8.521], [5.928, 7.349, 8.468], [10.37, 1.303, 6.121], [6.734, 5.836, 10.418], [0.096, 3.525, 12.583], [1.483, 3.366, 7.813], [7.59, 9.782, 11.446], [2.723, 0.338, 10.577], [8.413, 4.639, 11.941], [3.984, 5.22, 10.823], [8.346, 4.826, 5.342], [6.876, 6.735, 17.189], [3.375, 5.316, 20.738], [10.374, 0.065, 20.735], [8.625, 1.591, 18.849], [6.874, 7.843, 20.547], [4.949, 3.878, 18.214], [8.356, 2.744, 14.533], [3.388, 7.872, 18.543], [0.644, 10.188, 17.105], [1.426, 1.215, 18.829], [2.002, 5.152, 15.348], [10.375, 3.842, 22.123], [6.755, 1.7, 16.739], [8.623, 2.548, 22.495], [8.465, 6.44, 15.222], [1.624, 1.179, 21.017], [5.268, 1.404, 18.872], [5.124, 7.801, 22.503], [3.375, 3.84, 22.12], [6.443, 9.206, 16.514], [5.126, 1.178, 21.017], [8.526, 4.053, 18.559], [1.6, 6.701, 18.944], [2.246, 2.665, 14.687], [3.373, 2.589, 20.534], [-0.024, 2.061, 13.878], [1.81, 3.776, 18.221], [1.628, 4.988, 22.554], [3.374, 0.062, 20.732], [8.624, 6.434, 21.034], [1.624, 2.548, 22.488], [3.378, 1.084, 17.088], [1.42, 5.532, 17.162], [8.625, 10.245, 22.551], [10.375, 5.318, 20.742], [6.781, 8.28, 18.409], [10.374, 9.098, 22.13], [3.115, 0.878, 14.009], [1.764, 9.291, 18.817], [5.124, 2.547, 22.489], [10.367, 2.593, 20.536], [8.676, 5.625, 17.076], [5.125, 4.987, 22.553], [10.223, 8.179, 18.504], [10.366, 7.845, 20.548], [8.622, 7.802, 22.509], [10.391, 1.813, 16.31], [6.873, 2.591, 20.535], [5.413, 6.542, 15.146], [8.624, 1.181, 21.02], [6.926, 2.853, 18.404], [5.127, 6.43, 21.031], [6.876, 3.84, 22.122], [4.847, 9.26, 18.381], [8.558, 9.186, 18.377], [10.254, 4.353, 16.888], [5.266, 0.333, 17.001], [3.375, 9.096, 22.126], [6.876, 5.316, 20.739], [1.626, 10.243, 22.548], [10.179, 2.791, 18.248], [5.123, 10.243, 22.549], [1.622, 7.802, 22.501], [8.626, 4.989, 22.555], [5.183, 5.571, 16.902], [3.422, 2.575, 18.402], [6.875, 9.096, 22.129], [3.342, 6.524, 17.057], [1.625, 6.431, 21.031], [6.875, 0.063, 20.735], [3.372, 7.841, 20.546], [8.775, 6.696, 18.905], [0.54, 0.638, 16.088], [3.538, 9.525, 13.357], [6.93, 4.254, 16.521], [1.386, -0.036, 18.239], [4.973, 1.084, 15.056], [6.996, 7.786, 14.75], [4.436, 3.974, 15.513], [5.085, 6.704, 18.911], [9.299, 0.804, 12.954], [6.446, 2.808, 14.847], [1.077, 0.396, 14.869], [10.428, 6.953, 16.952]]}, "run_times": ["melt and quench of 2 cells with the learned potential PET-MAD, 64 runs (156 atoms): 2,902 to 4,770 s each on 4 vCPUs (AMD EPYC).", "r²SCAN relaxation, 127 runs (156 atoms): 248 to 3,036 s each on 16 vCPUs (AMD EPYC, Intel Xeon).", "HSE06 single point, 4 runs (156 atoms): 382 to 562 s each on 16 vCPUs (AMD EPYC)."]}